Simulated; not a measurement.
{"formula": "K2PbI4", "space_group": "Cmmm", "property": "orbital make-up of the electronic states", "method": {"name": "r²SCAN+rVV10, with Löwdin's projections of the states", "program": "our DFT code", "known_error": "In our tests on 61 crystals, our DFT code and VASP agreed within 0.05 eV on a centre and 1 point on a share nine times in ten, but another choice of orbitals often changes a share by 10 to 60% of itself, and typically moves a centre by 0.1 eV, or by 0.3 for an early metal's d and 0.7 for a metal's p."}, "notes": ["Our DFT code projects the states on free atoms' orbitals, made orthogonal by Löwdin's method, and our own script averages over energy, so counts and shares are approximate.", "A shell's centre is the mean energy of the middle 80% of its filled states, over all its element's atoms, and its marks are the means around their 10% and 90% points. Its count includes its share of the bonds, so a formally empty shell has one too.", "Energies are from the valence-band top, and states are counted down to −17 eV. A shell may have gaps between its marks, so its centre is a mean and needn't be a level. Weight in a distant band can pull a mark far out, and the centre too.", "The shares of the highest filled and the lowest empty state are means over any states that are degenerate with them. Those within 0.3 eV can differ, since a flatter band nearby can outweigh that state.", "The rest of the states lies in shells that aren't named, such as most elements' outer s, or in no orbital, as between the atoms. Most metals' empty p shells aren't projected on, so their neighbours' counts and shares take in part of that weight.", "These states are calculated without spin–orbit coupling, which would split I 5p and Pb 6p.", "The remaining notes are on the crystal's structure and ground state.", "Without spin–orbit coupling, the gap in r²SCAN+rVV10 of a halide of Tl or Pb is typically about 10% too narrow.", "With spin–orbit coupling a gap in r²SCAN+rVV10 is usually too narrow, so it needn't be nearer the real one than the gap without."], "structure": {"cell": {"a": 10.011, "b": 13.848, "c": 4.739}, "sites": [["K", "4e", 0.25, 0.25, 0], ["Pb", "2c", 0.5, 0, 0.5], ["I", "4g", 0.2752, 0, 0], ["I", "4j", 0, 0.2656, 0.5]], "relaxed_in": "r²SCAN+rVV10", "starting_structure": "a calculated one from the Alexandria database"}, "values": {"filled_shells": {"K 3p": {"electrons_per_atom": 6.0, "centre_eV": -12.6, "lower_mark_eV": -12.7, "upper_mark_eV": -12.5}, "Pb 6s": {"electrons_per_atom": 2.0, "centre_eV": -6.58, "lower_mark_eV": -8.0, "upper_mark_eV": -1.6}, "Pb 6p": {"electrons_per_atom": 1.6, "centre_eV": null, "lower_mark_eV": null, "upper_mark_eV": -1.4}, "I 5p": {"electrons_per_atom": 5.5, "centre_eV": -1.04, "lower_mark_eV": -2.0, "upper_mark_eV": -0.4}}, "shares_within_0.3_eV_of_the_valence_band_top_percent": {"I 5p": 85, "Pb 6s": 14, "the rest": 1}, "shares_within_0.3_eV_of_the_conduction_band_bottom_percent": {"Pb 6p": 74, "I 5p": 14, "the rest": 12}, "shares_of_the_highest_filled_state_percent": {"I 5p": 86, "Pb 6s": 14}, "shares_of_the_lowest_empty_state_percent": {"Pb 6p": 74, "I 5p": 12, "the rest": 15}}, "ground_state": {"method": "r²SCAN+rVV10", "program": "our DFT code", "energy_above_hull_meV_per_atom": 18, "magnetic_order": "none"}, "notes_on_the_results": {"notes": ["Part of Pb 6p lies far down, among the s bands, which pull its lower mark down to −10.0 eV, and can pull its centre too, which comes out at −2.59 eV, so neither is given as a value.", "The highest energy at which K 3p holds most of the states is −12.53 eV, and the next band begins 0.80 eV above that.", "The remaining notes are on the crystal's structure and ground state.", "Another structure of this formula, one built by analogy with a form of Rb₂PbI₄, in space group Pbam, lies 16 meV per atom below the crystal."]}, "run_times": {"this_property": ["Our DFT code, r²SCAN+rVV10 single point with density of states (7 atoms, 54 k-points, 588-point k-mesh for the density of states): 12 s on 16 vCPUs (AMD EPYC)."]}}